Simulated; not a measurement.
{"formula": "Li2Mn5(PO4)4", "space_group": "P-1", "property": "magnetic ground state among collinear orders", "method": {"name": "r²SCAN+U (U = 1.7 eV on Mn)", "program": "dft", "known_error": "On oxides and halides with a U in our tests, it told rightly whether a magnet has a net moment or is an antiferromagnet in 158 of 184, missed measured ordered moments by 0.3 μB on average, and gave an order to 10 of 11 that really have none. Its competing phases and elements may have used any of our builds. Put on one zero, their energies agreed within 0.13 meV per atom in nine of ten, but about one magnetic run in fifty ended in another state."}, "notes": ["The moments are spins alone, and a site's is that within a sphere whose radius is about 0.4 of its atom's shortest bond.", "A label such as Mn1 counts that element's sites, in the structure's order.", "In our tests on oxides of divalent Mn or Ni, the gap in r²SCAN with a U was mostly too narrow, by up to 1.8 eV."], "caution": "Some of these results are doubtful; see the notes after them.", "values": {"magnetic_order": "ferrimagnetic", "kind_of_order_is_decided_in_this_method": false, "net_moment_μB_per_formula_unit": 5.0, "magnetisation_T": 0.18, "site_moments_μB": {"Mn1": 4.27, "Mn2": -4.1, "Mn3": 4.07}, "list_of_orders": [{"order": "spins opposed in all of the Mn1–Mn2 pairs at 3.12 Å, all of the Mn2–Mn3 pairs at 3.13 Å, all of the Mn3–Mn3 pairs at 4.28 Å and all of the Mn2–Mn3 pairs at 4.57 Å", "energy_meV_per_magnetic_atom": -20}, {"order": "spins opposed in all of the Mn1–Mn2 pairs at 3.12 Å, all of the Mn2–Mn3 pairs at 3.13 Å, all of the Mn3–Mn3 pairs at 4.28 Å and none of the Mn2–Mn3 pairs at 4.57 Å", "energy_meV_per_magnetic_atom": -20}, {"order": "the ground state's order (spins opposed in all of the Mn1–Mn2 pairs at 3.12 Å, all of the Mn2–Mn3 pairs at 3.13 Å, none of the Mn3–Mn3 pairs at 4.28 Å and all of the Mn2–Mn3 pairs at 4.57 Å)", "energy_meV_per_magnetic_atom": -20}, {"order": "parallel spins", "energy_meV_per_magnetic_atom": 0}]}, "structure": {"cell": {"a": 5.238, "b": 8.221, "c": 8.674, "alpha": 65.86, "beta": 87.15, "gamma": 74.95}, "sites": [["Li", "2i", 0.4374, 0.095, 0.7622], ["Mn", "1a", 0, 0, 0], ["Mn", "2i", 0.1054, 0.7636, 0.7891], ["Mn", "2i", 0.3646, 0.384, 0.345], ["P", "2i", 0.0992, 0.7831, 0.4112], ["P", "2i", 0.373, 0.3014, 0.9907], ["O", "2i", 0.1355, 0.9524, 0.2498], ["O", "2i", 0.1965, 0.1976, 0.5574], ["O", "2i", 0.2266, 0.3271, 0.1438], ["O", "2i", 0.2358, 0.6094, 0.3891], ["O", "2i", 0.2455, 0.7912, 0.5585], ["O", "2i", 0.2415, 0.1972, 0.9211], ["O", "2i", 0.3436, 0.8241, 0.9347], ["O", "2i", 0.3794, 0.4897, 0.8546]], "relaxed_in": "r²SCAN+U (U = 1.7 eV on Mn)", "starting_structure": "a calculated one from the Alexandria database"}, "ground_state": {"method": "r²SCAN+U", "program": "dft", "energy_above_hull_meV_per_atom": 34}, "notes_on_the_results": {"notes": ["By their coarse meshes of k-points, the list's energies can be several meV off.", "The magnetic order is undecided, since the lowest states are too close to rank with confidence. One of them has opposed spins and no net moment, and the values are for another. Spins are opposed in all of the Mn2–Mn3 pairs at 3.10 Å and in all of the Mn1–Mn2 pairs at 3.11 Å.", "No state is clearly lower than this one, of those found from 38 collinear starts. The list's distances and energies, per Mn, are from rougher runs with fewer k-points, on the structure relaxed from parallel spins. With the two compared states relaxed and with the full k-points, this state lies 22 meV per Mn below parallel spins. The gap depends on the order: in r²SCAN+U and on the same k-points, another state, with opposed spins and no net moment, has a gap that is 0.07 eV wider. The list leaves out further states, from −20 up."]}}